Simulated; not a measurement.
{"formula": "Cd2Zn2TeSe3", "space_group": "C2", "property": "lattice thermal conductivity", "of": {"temperature_K": 600}, "method": {"name": "the phonons' Boltzmann equation with three-phonon, four-phonon and isotope scattering, and wave-like tunnelling between branches, on forces from r²SCAN+rVV10", "program": "The DFT code, phono3py 4.13 and FourPhonon 1.3, with our own scripts for the force constants", "known_error": "In our tests near 300 K, some in PBEsol, crystals that were too anharmonic for this method or had imaginary modes came out at 0.3 to 4 times the measured value."}, "notes": ["Cd and Zn are ordered here on sites with like surroundings, over which a real sample may mix them at random. The conductivity is the ordered model's. Scattering by disorder is left out, so the disordered alloy's may be several times lower, above all where it mixes unlike masses.", "An element's sites are numbered in the order in which the structure lists them.", "Wavevectors q are in the reciprocal axes of the conventional cell.", "The values leave out spin–orbit coupling.", "The remaining notes are on the crystal's structure and ground state.", "The gap in r²SCAN+rVV10 is typically 20 to 30% too narrow, by our tests.", "With spin–orbit coupling a gap in r²SCAN+rVV10 is usually too narrow, so it needn't be nearer the real one than the gap without."], "caution": "Some of these results are doubtful; see the notes after them.", "values": {"conductivity_W_per_m_K": null}, "structure": {"cell": {"a": 13.194, "b": 6.001, "c": 6.009, "beta": 116.52}, "sites": [["Cd", "4c", 0.1294, 0, 0.869], ["Zn", "4c", 0.1299, 0.5229, 0.3917], ["Te", "2a", 0, 0.2897, 0], ["Se", "2b", 0, 0.7364, 0.5], ["Se", "4c", 0.2499, 0.2645, 0.7224]], "relaxed_in": "r²SCAN+rVV10", "starting_structure": "a calculated one from the Open Quantum Materials Database"}, "ground_state": {"method": "r²SCAN+rVV10", "program": "dft", "energy_above_hull_meV_per_atom": 25, "magnetic_order": "none"}, "notes_on_the_results": {"notes": ["The conductivity isn't settled, since in displacements as large as thermal motion's at 600 K the cubic forces are 31.9% of the harmonic ones, and we trust force constants of the lattice at rest only up to 30%. Its phonons' widths are on average 4.6% of their frequencies. The fitted force constants give no imaginary phonon.", "The solution itself came to 2.14 W/(m K), as a mean over directions. That and the figures below may be far off, and count as no values. In our tests, crystals that were too anharmonic mostly came out at 0.4 to 0.9 times their measured conductivities, but CuI at 4 times. The force constants were fitted to the forces in 178 randomly displaced supercells, with Born charges found by perturbation theory with r²SCAN.", "By direction, the solution came to 2.10 W/(m K) along a, 2.13 along b and 2.12 along c, and its principal values are 2.06, 2.13 and 2.24. The lowest lies 27° from a.", "The heat capacity is 1.54 MJ/(m³ K). In displacements as large as classical thermal motion's, the cubic forces are 32% of the harmonic ones. The strongest bonds set that figure, which says little of a loosely held atom. Over all the modes, most of which carry little heat, the phonons' widths are on average 4.6% of their frequencies, and would be 2.9% without four-phonon scattering. Four-phonon collisions make 27% of the scattering of those that carry the heat.", "Half of the heat is carried by phonons below 28 cm⁻¹, and nine tenths below 84, in a spectrum that reaches 231. Half is carried by free paths of over 53 nm, in modes that hold 0.56% of the heat capacity. Half is carried by phonons that are faster than 2.0 km/s, and half by those that live longer than 24 ps. These medians follow whichever modes still carry the heat, so more scattering can raise them.", "By frequency, in steps of 20 cm⁻¹ from zero, the shares of the heat are 32, 42, 10, 5, 5 and 3%, with 3% above 120. By branch, counted from the lowest at each wavevector, the first 6 carry 28, 28, 22, 1, 3 and 2%, and the other 18 together 16%.", "These are the 8 modes with the largest shares of the heat on this mesh of 1,210 wavevectors, each with its number of equivalent wavevectors, its frequency, speed and lifetime, and their joint share: branch 3 at q = (0, 1/11, 0), ×2, 19 cm⁻¹, 3.7 km/s, 83 ps, 3.2%; branch 3 at q = (0, 0, 1/11), ×2, 22 cm⁻¹, 3.9 km/s, 65 ps, 2.9%; branch 3 at q = (1/5, 0, 0), ×2, 20 cm⁻¹, 3.4 km/s, 73 ps, 2.6%; branch 3 at q = (0, 1/11, 1/11), ×4, 31 cm⁻¹, 4.0 km/s, 29 ps, 2.4%; branch 3 at q = (1/5, 1/11, 0), ×4, 29 cm⁻¹, 3.7 km/s, 32 ps, 2.2%; branch 2 at q = (0, 1/11, 1/11), ×4, 15 cm⁻¹, 2.6 km/s, 63 ps, 2.1%; branch 3 at q = (1/5, 0, −1/11), ×2, 23 cm⁻¹, 3.8 km/s, 47 ps, 2.0%; branch 2 at q = (0, 1/11, 0), ×2, 11 cm⁻¹, 2.0 km/s, 150 ps, 1.8%. The modes nearest Γ also stand for the longer waves that the mesh misses, so their shares, and those of the lowest frequencies, depend on the mesh. The four-phonon rates are sampled at random, so the lifetime and share of a mode that is scattered mostly that way can be far off.", "It would be 42% higher without four-phonon scattering, 1% higher with one isotope of each element, and 1% lower by relaxation times, which treat every collision as resisting the flow. Tunnelling between modes gives 7% of it, or 0.15 W/(m K), which is left out of the shares of the heat above. Our own correction for the longest sound waves, which phono3py's mesh samples poorly, gives 14% of the conductivity. In grains of 100 nm, whose walls scatter every phonon, it is 1.38 W/(m K), or 64% as much. Of the heat in those grains, tunnelling aside, half is carried below 35 cm⁻¹ and nine tenths below 98, and the lowest three branches carry 66%. With the bulk crystal's tunnelling, the conductivity within such a grain is 1.33 W/(m K) along a, 1.38 along b and 1.39 along c. Tunnelling isn't calculated again for the mean values without four-phonon scattering, with one isotope of each element and in grains, but is held at 0.15 W/(m K).", "By the fitted force constants, the lowest optical mode at Γ is 47 cm⁻¹, with 56% of its kinetic energy on Cd, 22% on Se (17% on Se2) and 12% on Te; and the lowest mode of the waves that double the cell, at q = (1/2, 1/2, 1/2), is 35 cm⁻¹, with 51% of its kinetic energy on Cd, 27% on Te and 16% on Se. Under 40 cm⁻¹ the fit can be off by tens of cm⁻¹, and can hide a weak instability.", "At 600 K its phonons are strongly damped. Heat then also shifts their frequencies, which is left out, and can change the value by a third or more.", "A separate calculation of its harmonic spectrum, by frozen waves, found no imaginary mode at its own wavevectors."]}, "run_times": {"this_property": ["Drawing of randomly displaced supercells: 1 s on 4 vCPUs (AMD EPYC).", "r²SCAN+rVV10 single point, 144 runs: from 8 s (32 atoms, 9 k-points) to 33 s (40 atoms, 16 k-points) on 16 vCPUs (AMD EPYC), summing to 38 min.", "r²SCAN+rVV10 single point, 38 runs (24 atoms): from 27 s to 43 s (both of those: 12 k-points) on 4 vCPUs (AMD EPYC), summing to 20 min.", "r²SCAN DFPT permittivity and Born charges with their ground state (8 atoms, 120 k-points, 8×8×8 k-mesh for the density and further k-points of its own for the field's response): 3.5 min on 16 vCPUs (Intel Xeon).", "phono3py and FourPhonon, phonon Boltzmann transport with three-phonon scattering and randomly sampled four-phonon processes, after a fit of force constants to given forces (8 atoms, 1,210 three-phonon q-points): 6.8 min on 16 vCPUs (AMD EPYC).", "Together these used 14 vCPU-hours."]}}